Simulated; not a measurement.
{"formula": "RbSr(CO3)F", "space_group": "P-6m2", "property": "Seebeck coefficient against doping and temperature", "of": {"carriers": "electrons"}, "method": {"name": "Boltzmann equation at a constant relaxation time, on r²SCAN's bands with spin–orbit coupling", "program": "The DFT code and BoltzTraP2 26.3.1", "known_error": "In our only tests with gaps over 1 eV in r²SCAN, on three oxides and TiCoSb, whose gaps reach 2.2 eV, it fell short of all 14 measured coefficients, typically by a third."}, "notes": ["BoltzTraP2 interpolated the bands from 60 k-points that symmetry leaves distinct, and misses further points near the edges by about 1 meV.", "Each mass is that of one parabolic band with as many electrons and the same conductivity or Seebeck coefficient.", "The values without an axis are for grains of all orientations side by side.", "While one sign of carrier conducts, the coefficient depends on how the relaxation time changes with energy, and not on its length. The second set of values has scattering in proportion to the density of states, which in doped crystals missed measurements by more, nearly always falling short, and sometimes had the wrong sign.", "The highest power factor is sought among the dopings of 10¹⁷ to 10²¹ per cm³ that give the coefficient the carriers' own sign, and leave the Fermi level within 0.5 eV of the gap.", "Doping only moves the Fermi level in the static crystal's bands, which is crude at 10²¹ per cm³. Phonon drag and polarons are left out, and whether the crystal can be so doped or so heated isn't calculated.", "The remaining notes are on the crystal's structure and ground state.", "The gap in r²SCAN is typically 20 to 30% too narrow, by our tests."], "caution": "Some of these results are doubtful; see the notes after them.", "values": {"net_doping_per_cm3": [1e+18, 1e+19, 1e+20, 1e+21], "seebeck_coefficient_microvolt_per_K": {"300 K": [-422, -230, -78, null], "600 K": [-512, -316, -137, null], "900 K": [-565, -368, -181, null]}, "seebeck_coefficient_with_scattering_by_density_of_states_microvolt_per_K": {"300 K": [-373, -187, -52, null], "600 K": [-464, -270, -101, null], "900 K": [-517, -320, -139, null]}, "seebeck_coefficient_by_axis_microvolt_per_K": {"a": {"300 K": [-422, -230, -77, null], "600 K": [-512, -316, -137, null], "900 K": [-564, -367, -180, null]}, "c": {"300 K": [-423, -230, -78, null], "600 K": [-513, -317, -138, null], "900 K": [-566, -369, -182, null]}}, "conductivity_over_relaxation_time_1e18_per_ohm_m_s": {"300 K": [0.049, 0.48, 4.7, null], "600 K": [0.048, 0.48, 4.7, null], "900 K": [0.047, 0.47, 4.6, null]}, "conductivity_over_relaxation_time_by_axis_1e18_per_ohm_m_s": {"a": {"300 K": [0.047, 0.47, 4.6, null], "600 K": [0.046, 0.46, 4.5, null], "900 K": [0.045, 0.45, 4.4, null]}, "c": {"300 K": [0.051, 0.51, 5.0, null], "600 K": [0.05, 0.5, 5.0, null], "900 K": [0.05, 0.5, 4.9, null]}}, "fermi_level_above_the_conduction_band_bottom_eV": {"300 K": [-0.06, 0.01, 0.13, null], "600 K": [-0.18, -0.05, 0.11, null], "900 K": [-0.31, -0.13, 0.09, null]}, "conductivity_mass_in_electron_masses": {"300 K": [0.58, 0.58, 0.6, null], "600 K": [0.59, 0.59, 0.6, null], "900 K": [0.6, 0.6, 0.61, null]}, "seebeck_mass_in_electron_masses": {"300 K": [0.57, 0.58, 0.58, null], "600 K": [0.58, 0.58, 0.58, null], "900 K": [0.58, 0.58, 0.58, null]}, "highest_power_factor_over_relaxation_time_1e10_W_per_m_K2_s": {"300 K": 3.2, "600 K": 8.8, "900 K": 16}, "doping_at_that_power_factor_per_cm3": {"300 K": 4e+19, "600 K": 1e+20, "900 K": 2e+20}, "seebeck_coefficient_at_that_power_factor_microvolt_per_K": {"300 K": -129, "600 K": -132, "900 K": -135}, "gap_of_these_bands_eV": 4.77}, "structure": {"cell": {"a": 5.291, "c": 4.794}, "sites": [["Rb", "1a", 0, 0, 0], ["Sr", "1d", "1/3", "2/3", 0.5], ["C", "1f", "2/3", "1/3", 0.5], ["O", "3k", 0.8073, 0.1927, 0.5], ["F", "1c", "1/3", "2/3", 0]], "relaxed_in": "r²SCAN", "starting_structure": "a measured one from the Crystallography Open Database"}, "ground_state": {"method": "r²SCAN", "program": "dft", "energy_above_hull_meV_per_atom": 0, "magnetic_order": "none"}, "notes_on_the_results": {"notes": ["The bands have a gap of 4.77 eV, against a gap of 4.77 eV without spin–orbit coupling.", "Within 0.3 eV of their bottom, the conduction bands have minima at Γ (one valley).", "A null Seebeck coefficient at one doping is where the Fermi level would lie over 0.5 eV beyond the gap, which wasn't calculated."]}, "run_times": {"this_property": ["r²SCAN+SOC single point with band energies, 2 runs (7 atoms, 5×5×5 k-mesh): 4 s (bands at 40 k-points) and 5 s (bands at 52 k-points) on 16 vCPUs.", "BoltzTraP2, band interpolation and Boltzmann transport (7 atoms, 4 bands, 60 irreducible k-points): 5 s on 4 vCPUs (Intel Xeon).", "BoltzTraP2, band interpolation and search for valleys (7 atoms, 4 bands, 60 irreducible k-points): 3 s on 4 vCPUs (Intel Xeon).", "Together these used 2.9 vCPU-minutes."]}}